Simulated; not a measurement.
{"formula": "Ag2FeGeS4", "space_group": "I-42m", "property": "orbital make-up of the electronic states", "method": {"name": "r²SCAN, with Löwdin's projections of the states", "program": "our DFT code", "known_error": "In our tests on 61 crystals, our DFT code and VASP agreed within 0.05 eV on a centre and 1 point on a share nine times in ten, but another choice of orbitals often changes a share by 10 to 60% of itself, and typically moves a centre by 0.1 eV, or by 0.3 for an early metal's d and 0.7 for a metal's p."}, "notes": ["Our DFT code projects the states on free atoms' orbitals, made orthogonal by Löwdin's method, and our own script averages over energy, so counts and shares are approximate.", "A shell's centre is the mean energy of the middle 80% of its filled states, over all its element's atoms, and its marks are the means around their 10% and 90% points. Its count includes its share of the bonds, so a formally empty shell has one too.", "Energies are from the valence-band top, and states are counted down to −12 eV, or −17 for Ge 4s, Ge 4p and S 3p. A shell may have gaps between its marks, so its centre is a mean and needn't be a level. Weight in a distant band can pull a mark far out, and the centre too.", "The shares of the highest filled and the lowest empty state are means over any states that are degenerate with them. Those within 0.3 eV can differ, since a flatter band nearby can outweigh that state.", "The rest of the states lies in shells that aren't named, such as most elements' outer s, or in no orbital, as between the atoms. Most metals' empty p shells aren't projected on, so their neighbours' counts and shares take in part of that weight.", "The remaining notes are on the crystal's structure and ground state.", "r²SCAN can choose the wrong magnetic order, or give one to a crystal that really has none."], "caution": "The crystal's structure or ground state is in some doubt; see the notes after the results.", "values": {"filled_shells": {"Ag 4d": {"electrons_per_atom": 9.8, "centre_eV": -3.6, "lower_mark_eV": -4.9, "upper_mark_eV": -1.8}, "Fe 3d": {"electrons_per_atom": 6.4, "centre_eV": -2.98, "lower_mark_eV": -5.1, "upper_mark_eV": -0.4}, "Ge 4s": {"electrons_per_atom": 1.2, "centre_eV": -10.74, "lower_mark_eV": -14.9, "upper_mark_eV": -6.3}, "Ge 4p": {"electrons_per_atom": 2.1, "centre_eV": null, "lower_mark_eV": null, "upper_mark_eV": -2.6}, "S 3p": {"electrons_per_atom": 4.8, "centre_eV": -3.7, "lower_mark_eV": -6.1, "upper_mark_eV": -1.0}}, "shares_within_0.3_eV_of_the_valence_band_top_percent": {"Fe 3d": 78, "S 3p": 10, "Ag 4d": 3, "Ge 4p": 2, "Ge 4s": 2, "the rest": 5}, "shares_within_0.3_eV_of_the_conduction_band_bottom_percent": {"Fe 3d": 69, "S 3p": 15, "Ge 4s": 4, "Ag 4d": 2, "Ge 4p": 1, "the rest": 8}, "shares_of_the_highest_filled_state_percent": {"Fe 3d": 83, "S 3p": 7, "Ge 4p": 4, "Ag 4d": 2, "the rest": 5}, "shares_of_the_lowest_empty_state_percent": {"Fe 3d": 85, "S 3p": 3, "Ge 4p": 2, "Ag 4d": 1, "the rest": 10}}, "structure": {"cell": {"a": 5.372, "c": 11.851}, "sites": [["Ag", "4d", 0, 0.5, 0.25], ["Fe", "2a", 0, 0, 0], ["Ge", "2b", 0, 0, 0.5], ["S", "8i", 0.2436, 0.2436, 0.3919]], "relaxed_in": "r²SCAN", "starting_structure": "a calculated one from the Open Quantum Materials Database"}, "ground_state": {"method": "r²SCAN", "program": "our DFT code", "energy_above_hull_meV_per_atom": 14, "magnetic_order": "antiferromagnetic"}, "notes_on_the_results": {"notes": ["Part of Ge 4p lies far down, among the s bands, which pull its lower mark down to −13.6 eV, and can pull its centre too, which comes out at −7.13 eV, so neither is given as a value.", "The remaining notes are on the crystal's structure and ground state.", "Without a U, the gap in r²SCAN of a compound with moments on an open d shell can be several times too narrow."]}, "run_times": {"this_property": ["Our DFT code, r²SCAN single point with density of states (16 atoms, 6×6×6 k-mesh, 12×12×12 k-mesh for the density of states, spin-polarised): 3.0 min on 16 vCPUs (AMD EPYC)."]}}